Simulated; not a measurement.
{"formula": "Sr2FeGeN", "space_group": "P2_1/m", "property": "electric field gradients and quadrupole couplings", "method": {"name": "r²SCAN", "program": "dft", "known_error": "In our tests on 74 crystals, none a known magnet or with a U, 83 quadrupole couplings lay typically 10% from the measured ones, but small ones can be far off, and in four salts with nearly degenerate d orbitals Fe's Mössbauer splittings were mostly 1.6 to 3 times too large."}, "notes": ["The gradients are for atoms at rest. Vzz is the tensor's principal value of largest size. A coupling is the size of eQVzz/h, for the isotope's tabulated quadrupole moment Q (Stone, IAEA, INDC(NDS)-0833, 2021). A site's number counts its element's sites in the structure's order.", "The gradients are those of the magnetic state, whose order, uneven filling of the orbitals or slight distortion can give a site a gradient or an asymmetry that the structure's symmetry forbids. Where it makes a site's atoms differ, the largest is given. An NQR line leaves out the hyperfine field of that order, which would split it.", "The remaining notes are on the crystal's structure and ground state.", "r²SCAN can give a metal moments that are too large, or that the real one lacks, and can choose the wrong order.", "r²SCAN puts the magnetic metals Cr, Fe and Co too low in energy beside many of their compounds, so this crystal's energy above the hull may be too high."], "caution": "Some of these results are doubtful; see the notes after them.", "structure": {"cell": {"a": 6.604, "b": 4.069, "c": 9.204, "beta": 111.35}, "sites": [["Sr", "2e", 0.1756, 0.25, 0.3792], ["Sr", "2e", 0.7534, 0.25, 0.9697], ["Fe", "2e", 0.2324, 0.25, 0.7521], ["Ge", "2e", 0.6204, 0.25, 0.2988], ["N", "2e", 0.0266, 0.25, 0.8299]], "relaxed_in": "r²SCAN", "starting_structure": "a calculated one from the Alexandria database"}, "values": {"sites": {"Sr1": {"Vzz_1e21_V_per_m2": 3.13, "asymmetry": 0.57, "isotope": "87Sr", "quadrupole_coupling_size_MHz": 23.1, "highest_NQR_line_MHz": 3.74}, "Sr2": {"Vzz_1e21_V_per_m2": -2.39, "asymmetry": 0.41, "isotope": "87Sr", "quadrupole_coupling_size_MHz": 17.6, "highest_NQR_line_MHz": 2.9}, "Fe": {"Vzz_1e21_V_per_m2": 0.61, "asymmetry": 0.24}, "Ge": {"Vzz_1e21_V_per_m2": 5.99, "asymmetry": 0.35, "isotope": "73Ge", "quadrupole_coupling_size_MHz": 28.4, "highest_NQR_line_MHz": 4.69}, "N": {"Vzz_1e21_V_per_m2": -0.68, "asymmetry": 0.8, "Vzz_axis": "at 15° to its shortest bond (to Fe)", "isotope": "14N", "quadrupole_coupling_size_MHz": 0.335, "highest_NQR_line_MHz": 0.318}}}, "ground_state": {"method": "r²SCAN", "program": "dft", "energy_above_hull_meV_per_atom": 73, "magnetic_order": "antiferromagnetic"}, "notes_on_the_results": {"notes": ["By Löwdin's projections, N's p orbital along the axis of Vzz holds 1.37 electrons, and the two across it 1.42 each on average. These counts move charge from anions to cations, so they compare only between sites with like neighbours, and to about 0.03 electron. In our tests an imbalance of under 0.2 electron followed the gradient poorly.", "At Sr1, Sr2, Fe and Ge, a coarser mesh of k-points may change the gradient by up to a quarter, or by 0.04 × 10²¹ V/m² where it is small.", "Where the asymmetry is near 1, Vzz's sign and axis say little."]}, "run_times": {"this_property": ["r²SCAN single point with electric field gradients, 2 runs (10 atoms, spin-polarised): 74 s (864 k-points) and 3.9 min (1,760 k-points) on 16 vCPUs.", "r²SCAN single point (10 atoms, 384 k-points, spin-polarised): 90 s on 16 vCPUs (Intel Xeon).", "Together these used 1.8 vCPU-hours."]}}